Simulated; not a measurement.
{"formula": "Ca2Sn3O8", "space_group": "C2/m", "property": "refractive index and optical absorption", "method": {"name": "r²SCAN by independent particles, moved to HSE06's gap, without excitons, local fields, phonons or spin–orbit coupling", "program": "dft", "known_error": "In our tests on 54 crystals with direct gaps over 1.2 eV, it missed the refractive index measured below the gap by 3% on average, while Abbe numbers were about a quarter too high, and absorption near the edge was often only half the measured."}, "notes": ["The remaining notes are on the crystal's structure and ground state.", "The gap in r²SCAN is typically 20 to 30% too narrow, by our tests."], "values": {"refractive_index_at_long_wavelengths": 1.82, "electronic_permittivity": 3.32, "refractive_index_at_589_nm": 1.85, "refractive_index_at_589_nm_by_polarisation": {"perpendicular to the bc plane": 1.82, "along c": 1.86, "along b": 1.87}, "birefringence_at_long_wavelengths": 0.043, "birefringence_at_589_nm": 0.044, "abbe_number": 41, "onset_of_direct_absorption_at_1_per_μm_eV": 4.71, "onset_above_band_gap_eV": 0.39, "onset_of_direct_absorption_at_10_per_μm_eV": 5.47, "direct_absorption_at_589_nm_per_μm": 0, "efficiency_of_an_ideal_solar_cell_0.5_μm_thick_by_direct_absorption_percent": 0.0}, "structure": {"cell": {"a": 11.363, "b": 6.35, "c": 5.335, "beta": 110.64}, "sites": [["Ca", "4i", 0.2803, 0, 0.8452], ["Sn", "2a", 0, 0, 0], ["Sn", "4h", 0, 0.2619, 0.5], ["O", "4i", 0.1013, 0, 0.4138], ["O", "4i", 0.3919, 0, 0.5581], ["O", "8j", 0.1089, 0.2206, 0.8974]], "relaxed_in": "r²SCAN", "starting_structure": "a calculated one from the Materials Project"}, "ground_state": {"method": "r²SCAN", "program": "dft", "energy_above_hull_meV_per_atom": 17, "magnetic_order": "none"}, "notes_on_the_results": {"notes": ["Every transition is moved up by 1.06 eV, which makes the least direct gap 4.60 eV, as in HSE06. The band gap in HSE06 is 4.32 eV, and without phonons nothing is absorbed between the two.", "The transition across r²SCAN's least direct gap, at Γ, is forbidden or nearly so: its Kane energy 2|p|²/m is under 0.01 eV. The first transition at that point whose mean Kane energy is 1 eV or more lies 0.10 eV higher.", "Some polarisation reaches 1 per μm at 4.68 eV, and at 4.90 eV all of them do, a spread of 0.22 eV.", "Up to 12 eV, the mean ε₂, smoothed, has peaks of 5.0 at 9.7 eV and 3.8 at 11.7 eV.", "The onsets share the error of HSE06's gap. In our tests on crystals other than halides to which it gave 4 to 6 eV, HSE06 missed 14 measured band gaps by 0.4 eV on average, nearly always too narrow, and 28 edges of absorption by as much, either way."]}, "run_times": {"this_property": ["HSE06 single point with band energies, 2 runs (13 atoms, 30 k-points, bands at 1 k-point): 27 to 28 s each on 16 vCPUs.", "r²SCAN single point with independent-particle optics, 2 runs (13 atoms, 100 k-points): 10 s (1 k-point for the optics, 33 empty bands) and 2.2 min (50 empty bands) on 4 vCPUs (AMD EPYC).", "Together these used 24 vCPU-minutes."]}}